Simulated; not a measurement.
{"formula": "BaHfN2", "space_group": "P4/nmm", "property": "dielectric response", "method": {"name": "r²SCAN perturbation theory, at 0 K", "program": "dft", "known_error": "In our tests against measurements, in r²SCAN, electronic permittivities over 5, in transition metals' compounds, were typically 16% too high (12 crystals), and static ones from 20 to 40 were 16% off (20, mostly measured at room temperature)."}, "notes": ["The indices and the reflectance, at normal incidence, hold well below the gap and above the vibrations, and the polarisability is by Clausius and Mossotti's relation. A single permittivity is a mean over directions, and the single index and the reflectance follow from the mean electronic permittivity. The principal indices are listed lowest first, and the birefringence is their spread.", "Tensors have x along a and y in the plane of a and b, and a Born tensor is that of the atom at its site's listed position, with a row for each direction of the field. An element's sites are numbered in the structure's order.", "The listed frequencies are harmonic, at Γ and transverse, with each degenerate set given once. Stability away from Γ wasn't calculated.", "The values leave out spin–orbit coupling.", "The remaining notes are on the crystal's structure and ground state.", "The gap in r²SCAN is typically 20 to 30% too narrow, by our tests."], "caution": "Some of these results are doubtful; see the notes after them.", "structure": {"origin_choice": 2, "cell": {"a": 4.132, "c": 8.394}, "sites": [["Ba", "2c", 0.25, 0.25, 0.3486], ["Hf", "2c", 0.25, 0.25, 0.9145], ["N", "2a", 0.75, 0.25, 0], ["N", "2c", 0.25, 0.25, 0.679]], "relaxed_in": "r²SCAN", "starting_structure": "a calculated one from the Materials Project"}, "values": {"static_permittivity": 27.7, "electronic_permittivity": 6.49, "ionic_permittivity": 21.2, "refractive_index": 2.55, "principal_refractive_indices": [2.538, 2.538, 2.564], "birefringence": 0.026, "reflectance_below_the_gap": 0.19, "electronic_polarisability_Å3_per_formula_unit": 11.1, "static_permittivity_tensor": [[31.4, 0, 0], [0, 31.4, 0], [0, 0, 20.1]], "electronic_permittivity_tensor": [[6.44, 0, 0], [0, 6.44, 0], [0, 0, 6.58]], "born_charges_e": [{"site": "Ba", "mean": 2.84, "tensor": [[2.7, 0, 0], [0, 2.7, 0], [0, 0, 3.12]]}, {"site": "Hf", "mean": 4.01, "tensor": [[4.41, 0, 0], [0, 4.41, 0], [0, 0, 3.21]]}, {"site": "N1", "mean": -3.59, "tensor": [[-4.54, 0, 0], [0, -4.54, 0], [0, 0, -1.7]]}, {"site": "N2", "mean": -3.26, "tensor": [[-2.57, 0, 0], [0, -2.57, 0], [0, 0, -4.63]]}], "infrared_active_frequencies_cm-1": [71, 101, 220, 398, 468, 631], "permittivity_that_each_adds": [9.15, 3.31, 2.51, 5.01, 0.43, 0.75], "other_optical_frequencies_cm-1": [80, 116, 149, 171, 240, 333, 608, 717], "highest_polar_longitudinal_frequency_cm-1": 748}, "ground_state": {"method": "r²SCAN", "program": "dft", "energy_above_hull_meV_per_atom": 0, "magnetic_order": "none"}, "notes_on_the_results": {"notes": ["The k-mesh may be coarse for the vibrations. It wasn't refined further, since a small error in their forces would change the static permittivity by under 4%.", "Of the 21.2 that the ions add to the mean permittivity, 9.15 comes from the vibration at 71 cm⁻¹ (kinetic energy 60% Ba and 34% Hf), 5.01 from that at 398 cm⁻¹ (91% N) and 3.31 from that at 101 cm⁻¹ (59% Ba and 31% Hf). The polar vibrations' mean frequency, weighted by what each adds and taken over inverse squares, is 97 cm⁻¹.", "The lowest optical vibration's kinetic energy is 60% Ba and 34% Hf, and the highest one's 94% N.", "The structure's symmetry forbids piezoelectricity."]}, "run_times": {"this_property": ["r²SCAN DFPT Γ-point phonons, permittivity and Born charges with their ground state (8 atoms, 100 k-points, further k-points of its own for the field's response): 25 s on 16 vCPUs (AMD EPYC)."]}}